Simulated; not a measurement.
{"formula": "NbMnCo2", "space_group": "Fm-3m", "property": "optical response and colour of a metal", "method": {"name": "r²SCAN", "program": "dft", "known_error": "In our tests on 21 metals, its reflectance near 633 nm missed the measured one by 4 percentage points in the median, but by 19 to 28 in copper, TiN and AuAl₂, and in an earlier test by 38 in VN."}, "notes": ["The spectrum is that of independent particles, without local fields or spin–orbit coupling. The free electrons' damping isn't calculated, but taken as 0.1 eV. The transitions between bands are smeared by 0.1 eV, and their lifetimes, which would smooth peaks and dips, are left out.", "A reflectance is a flat surface's at normal incidence, and the colour is that of its mirror reflection in daylight. They and ε are means over polarisations. The film is free-standing and has that mean ε, and the sunlight is AM1.5G. The sphere is far smaller than the wavelength, and a value for a range is a mean over photon energy.", "These are the figures of the magnetic order that is given, and can change much with that order. The plasma energy and colour can be far off if the moments are false.", "The lowest plasmon is taken as the first energy at which ε₁ rises through zero with an ε₂ under 2, or under 5 if that zero is sharp. The strongest peak of energy loss can lie far higher. Over 8 eV ε₁ often grazes zero, so the plasmon can be many eV wide, and another zero could have counted. Its energy hasn't been tested against measurement.", "The remaining notes are on the crystal's structure and ground state.", "r²SCAN can give a metal moments that are too large, or that the real one lacks, and can choose the wrong order."], "structure": {"cell": {"a": 5.963}, "sites": [["Nb", "4a", 0, 0, 0], ["Mn", "4b", 0.5, 0.5, 0.5], ["Co", "8c", 0.25, 0.25, 0.25]], "relaxed_in": "r²SCAN", "starting_structure": "a calculated one from the Alexandria database"}, "values": {"unscreened_plasma_energy_of_free_electrons_eV": 3.91, "lowest_plasmon_eV": 9.85, "interband_onset_eV": null, "reflectance_percent": {"450 nm": 60, "550 nm": 53, "633 nm": 50, "650 nm": 49}, "permittivity_at_633_nm": {"ε1": 19, "ε2": 21}, "interband_ε2": {"0.5 eV": 48, "0.75 eV": 28, "1 eV": 14, "1.25 eV": 11, "1.5 eV": 16, "2 eV": 21, "3 eV": 30, "5 eV": 11}, "colour_CIELAB": {"L*": 78, "a*": 0, "b*": -5, "C*": 5}, "sunlight_absorbed_by_an_opaque_piece_percent": 47, "daylight_through_a_10_nm_film_percent": 16, "absorption_of_a_small_sphere_in_water_um2_per_um3": {"400 to 700 nm": 6.8, "700 to 1350 nm": 5.1}, "mean_interband_ε2_from_800_to_2500_nm": 20}, "ground_state": {"method": "r²SCAN", "program": "dft", "energy_above_hull_meV_per_atom": 0, "magnetic_order": "ferromagnetic"}, "notes_on_the_results": {"notes": ["The mean ε₁ first rises through zero at 1.07 eV, but with an ε₂ of 13 that is too damped to count as a plasmon. The lowest zero that is sharp, or has little loss, is the plasmon at 9.85 eV.", "Up to 8 eV, the mean ε₂ of the transitions between bands has a local peak of 35 at 2.8 eV. It is already over 1 at 0.3 eV, the lowest energy that is looked at, so no onset is given. A clear window, in which it stays under 1 just above the plasmon, is looked for only where the plasmon lies under 5 eV.", "Between 0.5 and 5 eV, a small sphere of it in water absorbs with its most prominent peak at 1.08 eV, where its cross-section for each volume is 8.2 μm² per μm³ and ε is 0.38 + 13i. By 5 eV that cross-section has risen further, to 46. The sphere's plasmon needs ε₁ near −3.5 and a small ε₂."]}, "run_times": {"this_property": ["r²SCAN single point with independent-particle optics (4 atoms, 16×16×16 k-mesh, 73 bands, k·p interpolation between the k-points, spin-polarised): 73 s on 4 vCPUs (AMD EPYC)."]}}